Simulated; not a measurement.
{"material": "In(101) on Nb₂O₅(110) (B-type pentoxide structure)", "family": "metal films on oxides and halides", "design": {"metal": "In(101)", "substrate": "Nb2O5(110)"}, "interface": "In(101) on Nb₂O₅(110) (B-type pentoxide structure)", "metal_structure": "body-centred tetragonal", "model": "A clean film on a clean face, at 0 K. It is strained to a common cell with at least six of its atoms to a layer, and never to a smaller one or a multiple of that, even where the two lattices match, so it usually meets the face at many different sites. The work of adhesion is the work to part them, or twice the metal's surface energy if that is less. The contact angle follows from it by the Young–Dupré equation.", "method": "r²SCAN+rVV10 with PAW at 450 eV, in the DFT code. The learned potential PET-MAD searched for the face's reconstruction and the film's placing, and DFT relaxed the lowest that it found, with the ceramic's lower half held and the film's outer layers rigid. There is no dipole correction. Each material's crystal and surface energy, and an insulator's band edges, were calculated once beforehand, and aren't among this design's timed runs.", "check_against_measurements": {"summary": "The work of adhesion was compared with published wetting, mostly read at second hand (Harding 1970, Ogino 1973, Li 1992, Gladkikh 2015, and others). Nearly all is of liquid drops, whose works were divided by 0.78, the median ratio of the liquids' measured tensions to the calculated surface energies. On 46 pairs, changes were 0.73 J/m² off, against 0.84 for predicting none, but changes of substrate alone were no better than predicting none, and Fe, Co and Ni on silica came out about 1 J/m² too low. So the least change is supported only for a change of metal. A single contact angle, fitted to all pairs, does better, at 0.60. Pairs that reacted in the laboratory were left out, though some are allowed here, such as Ti on MgO. The angle was not scored, and the height and the barrier are unchecked. Three pairs that were found later, on Y₂O₃ and BaTiO₃, were missed by 0.4 to 0.6 J/m², and leave those figures nearly as they are. Only 16 of the listed crystals were compared, so the rest are unchecked, as are films of Sb, Bi and compounds.", "properties": {"work of adhesion": {"bar": "missed, with an error in a change of 0.73 J/m² where at most 0.45 was allowed, and 73% of signs right where 80% were needed", "least_change_taken_as_resolved": "0.8 J/m²"}}, "failed": {"a work of adhesion's change between two substrates": "an error in a change of 0.68 J/m², against a bar of 0.45 and 0.60 for predicting no change"}}, "warnings": ["A barrier below about 1 eV may be no barrier at all, since r²SCAN's Fermi level stops near its own conduction edge, which lies up to 0.8 eV below HSE06's.", "There is no Hubbard U, and no spin unless the metal is a magnet, so electrons that pass to the oxide's cations are poorly described."], "caution": "Some of these results are doubtful; see the notes after them.", "work_of_adhesion_J_per_m2": 0.65, "work_to_part_J_per_m2": 0.65, "work_to_part_before_sides_relax_J_per_m2": 1.15, "work_to_part_by_PET_MAD_J_per_m2": 0.5, "given_back_as_sides_relax_J_per_m2": {"film": 0.19, "ceramic": 0.31}, "contact_angle_degrees": 75, "metal_surface_energy_J_per_m2": 0.52, "ceramic_surface_energy_mean_of_both_faces_J_per_m2": 1.24, "first_layer_above_highest_ceramic_atom_angstrom": 2.27, "first_layer_to_nearest_ceramic_atom": {"In–O": {"least_angstrom": 2.2, "mean_angstrom": 3.02, "film_atoms": 12, "film_atoms_near_the_least": 3, "near_means_within_angstrom": 0.35}, "In–Nb": {"least_angstrom": 3.03, "mean_angstrom": 3.57, "film_atoms": 12, "film_atoms_near_the_least": 3, "near_means_within_angstrom": 0.35}}, "in_the_top_angstrom_of_a_cell_of_the_bare_face": "2 O and 1 Nb", "area_angstrom2": 110.4, "film_principal_strains": [-0.007, -0.0249], "angle_as_laid_between_film_shortest_in_plane_bond_and_face_shortest_repeat_degrees": 31.3, "k_mesh": [5, 2, 1], "electron_barrier_with_HSE06_edges_eV": 0.64, "ceramic_HSE06_gap_on_its_mesh_eV": 4.18, "barrier_range_over_the_middle_atoms_eV": 0.71, "barrier_definition": "The bulk's HSE06 conduction edge, lined up on the electrostatic potential at the slab's middle atoms, less the slab's r²SCAN+rVV10 Fermi level. The range is the span of those atoms' line-ups. That span is between single sites of a thin, relaxed slab, and isn't the mean's error. In 173 test designs the innermost atoms alone moved the mean by at most about 0.25 eV.", "bulk_HSE06_and_r2SCAN_edges_seconds_on_16_CPUs": 34, "crystals": ["Nb₂O₅ is indexed in C2/c, with a = 12.775 Å, b = 4.868 Å, c = 5.549 Å, β = 105.1°, as DFT relaxed it. It started from the Crystallography Open Database's entry 1528678, which PET-MAD relaxed first."], "structure_relaxed_by_PET_MAD": {"cell_angstrom": [[5.549, 0.0, 0.0], [0.568, 19.892, 0.0], [0.0, 0.0, 30.088]], "elements": ["O", "O", "O", "Nb", "Nb", "Nb", "O", "O", "O", "O", "O", "O", "O", "O", "O", "Nb", "Nb", "Nb", "O", "O", "O", "O", "O", "O", "Nb", "Nb", "Nb", "O", "O", "O", "O", "O", "O", "O", "O", "O", "Nb", "Nb", "Nb", "O", "O", "O", "O", "O", "O", "Nb", "Nb", "Nb", "O", "O", "O", "O", "O", "O", "O", "O", "O", "Nb", "Nb", "Nb", "O", "O", "O", "O", "O", "O", "Nb", "Nb", "Nb", "O", "O", "O", "O", "O", "O", "O", "O", "O", "Nb", "Nb", "Nb", "O", "O", "O", "In", "In", "In", "In", "In", "In", "In", "In", "In", "In", "In", "In", "In", "In", "In", "In", "In", "In", "In", "In", "In", "In", "In", "In", "In", "In", "In", "In", "In", "In", "In", "In", "In", "In", "In", "In", "In", "In", "In", "In", "In", "In", "In", "In", "In", "In", "In", "In"], "positions_angstrom": [[5.2, 4.59, 5.5], [3.54, 11.22, 5.5], [1.88, 17.851, 5.5], [0.198, 2.82, 6.123], [4.086, 9.451, 6.123], [2.426, 16.082, 6.123], [0.238, 0.98, 5.635], [4.127, 7.611, 5.635], [2.467, 14.241, 5.635], [2.701, 0.565, 6.574], [1.041, 7.196, 6.574], [4.93, 13.827, 6.574], [1.877, 3.055, 6.653], [5.766, 9.686, 6.653], [4.106, 16.317, 6.653], [4.892, 6.073, 6.728], [3.232, 12.704, 6.728], [1.572, 19.334, 6.728], [4.564, 2.692, 7.504], [2.904, 9.323, 7.504], [1.244, 15.953, 7.504], [3.436, 5.454, 7.614], [1.776, 12.084, 7.614], [5.664, 18.715, 7.614], [2.927, 1.779, 7.975], [1.267, 8.409, 7.975], [5.156, 15.04, 7.975], [0.596, 5.135, 8.11], [4.485, 11.765, 8.11], [2.825, 18.396, 8.11], [1.062, 0.92, 8.455], [4.951, 7.551, 8.455], [3.291, 14.182, 8.455], [3.86, 0.566, 9.093], [2.2, 7.197, 9.093], [0.54, 13.828, 9.093], [2.033, 5.09, 9.238], [0.373, 11.721, 9.238], [4.262, 18.351, 9.238], [2.501, 3.235, 9.247], [0.841, 9.866, 9.247], [4.73, 16.496, 9.247], [5.308, 2.905, 10.31], [3.664, 9.543, 10.316], [1.969, 16.168, 10.293], [0.184, 1.075, 10.177], [4.034, 7.76, 10.16], [2.384, 14.329, 10.174], [3.912, 5.532, 10.308], [2.247, 12.189, 10.297], [0.598, 18.813, 10.292], [1.14, 5.241, 10.996], [5.043, 11.878, 10.99], [3.376, 18.502, 10.997], [1.676, 1.045, 11.242], [5.564, 7.686, 11.224], [3.878, 14.331, 11.25], [4.844, 4.382, 11.442], [3.142, 11.064, 11.528], [1.52, 17.636, 11.437], [4.442, 0.754, 11.778], [2.786, 7.392, 11.797], [1.079, 14.008, 11.768], [3.32, 3.533, 12.232], [1.593, 10.175, 12.24], [5.539, 16.823, 12.246], [2.913, 0.149, 12.542], [1.204, 6.828, 12.506], [5.086, 13.401, 12.524], [0.439, 3.234, 12.985], [4.281, 9.82, 12.99], [2.627, 16.469, 12.939], [5.035, 5.69, 12.923], [3.381, 12.305, 12.866], [1.727, 18.942, 12.906], [2.108, 5.406, 13.748], [5.862, 12.02, 13.846], [4.32, 18.65, 13.767], [2.08, 3.403, 13.607], [0.361, 10.04, 13.623], [4.262, 16.616, 13.59], [2.581, 1.483, 13.882], [0.855, 8.112, 13.873], [4.777, 14.756, 13.892], [6.324, 19.028, 14.829], [6.752, 16.205, 15.968], [5.92, 12.768, 15.991], [8.824, 8.727, 16.157], [5.942, 5.019, 16.513], [5.751, 1.75, 16.417], [9.505, 16.996, 16.721], [8.691, 13.79, 16.459], [11.623, 9.831, 16.701], [9.488, 6.314, 14.645], [8.671, 3.54, 16.544], [9.054, 20.126, 16.472], [7.145, 17.034, 19.06], [7.158, 13.727, 19.258], [7.336, 10.466, 19.304], [7.044, 7.154, 18.455], [6.779, 3.769, 19.291], [7.218, 20.3, 19.177], [9.97, 15.218, 19.165], [10.043, 11.901, 18.985], [9.914, 8.576, 19.176], [9.561, 5.429, 19.118], [9.492, 2.066, 19.195], [10.02, 18.67, 19.24], [8.212, 18.795, 21.889], [8.117, 15.479, 21.889], [8.022, 12.164, 21.889], [7.928, 8.849, 21.889], [7.833, 5.533, 21.889], [7.738, 2.218, 21.889], [10.939, 17.137, 21.889], [10.844, 13.822, 21.889], [10.749, 10.506, 21.889], [10.654, 7.191, 21.889], [10.56, 3.876, 21.889], [11.033, 20.452, 21.889], [6.268, 18.634, 24.588], [6.173, 15.318, 24.588], [6.078, 12.003, 24.588], [5.984, 8.688, 24.588], [5.889, 5.372, 24.588], [5.794, 2.057, 24.588], [8.995, 16.976, 24.588], [8.9, 13.661, 24.588], [8.805, 10.345, 24.588], [8.71, 7.03, 24.588], [8.616, 3.715, 24.588], [9.089, 20.291, 24.588]]}, "structure_relaxed_by_DFT": {"cell_angstrom": [[5.549, 0.0, 0.0], [0.568, 19.892, 0.0], [0.0, 0.0, 30.088]], "elements": ["O", "O", "O", "Nb", "Nb", "Nb", "O", "O", "O", "O", "O", "O", "O", "O", "O", "Nb", "Nb", "Nb", "O", "O", "O", "O", "O", "O", "Nb", "Nb", "Nb", "O", "O", "O", "O", "O", "O", "O", "O", "O", "Nb", "Nb", "Nb", "O", "O", "O", "O", "O", "O", "Nb", "Nb", "Nb", "O", "O", "O", "O", "O", "O", "O", "O", "O", "Nb", "Nb", "Nb", "O", "O", "O", "O", "O", "O", "Nb", "Nb", "Nb", "O", "O", "O", "O", "O", "O", "O", "O", "O", "Nb", "Nb", "Nb", "O", "O", "O", "In", "In", "In", "In", "In", "In", "In", "In", "In", "In", "In", "In", "In", "In", "In", "In", "In", "In", "In", "In", "In", "In", "In", "In", "In", "In", "In", "In", "In", "In", "In", "In", "In", "In", "In", "In", "In", "In", "In", "In", "In", "In", "In", "In", "In", "In", "In", "In"], "positions_angstrom": [[5.2, 4.59, 5.5], [3.54, 11.22, 5.5], [1.88, 17.851, 5.5], [0.198, 2.82, 6.123], [4.086, 9.451, 6.123], [2.426, 16.082, 6.123], [0.238, 0.98, 5.635], [4.127, 7.611, 5.635], [2.467, 14.241, 5.635], [2.701, 0.565, 6.574], [1.041, 7.196, 6.574], [4.93, 13.827, 6.574], [1.877, 3.055, 6.653], [5.766, 9.686, 6.653], [4.106, 16.317, 6.653], [4.892, 6.073, 6.728], [3.232, 12.704, 6.728], [1.572, 19.334, 6.728], [4.564, 2.692, 7.504], [2.904, 9.323, 7.504], [1.244, 15.953, 7.504], [3.436, 5.454, 7.614], [1.776, 12.084, 7.614], [5.664, 18.715, 7.614], [2.927, 1.779, 7.975], [1.267, 8.409, 7.975], [5.156, 15.04, 7.975], [0.596, 5.135, 8.11], [4.485, 11.765, 8.11], [2.825, 18.396, 8.11], [1.062, 0.92, 8.455], [4.951, 7.551, 8.455], [3.291, 14.182, 8.455], [3.86, 0.566, 9.093], [2.2, 7.197, 9.093], [0.54, 13.828, 9.093], [2.033, 5.09, 9.238], [0.373, 11.721, 9.238], [4.262, 18.351, 9.238], [2.501, 3.235, 9.247], [0.841, 9.866, 9.247], [4.73, 16.496, 9.247], [5.321, 2.923, 10.268], [3.676, 9.555, 10.249], [1.982, 16.179, 10.248], [0.166, 1.088, 10.195], [4.034, 7.754, 10.178], [2.373, 14.347, 10.191], [3.898, 5.534, 10.284], [2.236, 12.185, 10.262], [0.579, 18.814, 10.263], [1.143, 5.246, 10.951], [5.051, 11.871, 10.951], [3.378, 18.506, 10.95], [1.656, 1.034, 11.229], [5.553, 7.679, 11.204], [3.869, 14.314, 11.23], [4.826, 4.377, 11.454], [3.144, 11.045, 11.493], [1.499, 17.64, 11.441], [4.42, 0.764, 11.741], [2.77, 7.408, 11.757], [1.065, 14.014, 11.739], [3.311, 3.529, 12.19], [1.62, 10.151, 12.17], [5.539, 16.82, 12.206], [2.912, 0.129, 12.562], [1.216, 6.805, 12.523], [5.092, 13.385, 12.553], [0.396, 3.248, 12.946], [4.256, 9.833, 12.911], [2.595, 16.468, 12.874], [5.025, 5.71, 12.886], [3.378, 12.308, 12.824], [1.714, 18.942, 12.882], [2.089, 5.406, 13.693], [5.86, 12.014, 13.792], [4.28, 18.634, 13.709], [2.051, 3.394, 13.573], [0.352, 10.043, 13.542], [4.227, 16.619, 13.547], [2.566, 1.495, 13.84], [0.836, 8.117, 13.825], [4.746, 14.75, 13.851], [6.391, 18.87, 14.954], [6.551, 15.872, 16.015], [6.257, 12.747, 16.038], [9.008, 8.89, 16.061], [5.847, 5.033, 16.549], [5.732, 1.803, 16.356], [9.28, 16.999, 16.583], [9.039, 13.688, 16.587], [11.8, 9.849, 16.544], [9.476, 6.333, 14.687], [8.566, 3.539, 16.507], [9.069, 20.137, 16.531], [7.158, 17.03, 18.944], [7.191, 13.738, 19.186], [7.443, 10.419, 19.204], [7.152, 7.246, 18.161], [6.729, 3.703, 19.163], [7.189, 20.249, 19.086], [10.027, 15.291, 19.101], [10.135, 11.837, 18.939], [10.052, 8.557, 19.061], [9.538, 5.451, 19.06], [9.479, 2.026, 19.104], [10.028, 18.636, 19.138], [8.223, 18.744, 21.803], [8.128, 15.429, 21.803], [8.033, 12.114, 21.803], [7.938, 8.798, 21.803], [7.844, 5.483, 21.803], [7.749, 2.167, 21.803], [10.95, 17.086, 21.803], [10.855, 13.771, 21.803], [10.76, 10.456, 21.803], [10.665, 7.14, 21.803], [10.571, 3.825, 21.803], [11.044, 20.402, 21.803], [6.279, 18.583, 24.502], [6.184, 15.268, 24.502], [6.089, 11.952, 24.502], [5.994, 8.637, 24.502], [5.9, 5.322, 24.502], [5.805, 2.006, 24.502], [9.006, 16.926, 24.502], [8.911, 13.61, 24.502], [8.816, 10.295, 24.502], [8.721, 6.979, 24.502], [8.627, 3.664, 24.502], [9.1, 20.241, 24.502]]}, "notes_on_the_results": {"warnings": ["The first layer's atoms have moved sideways against one another by 1.2 Å in rms, so that layer has turned or rearranged under the rest of the film, and the results are for that structure. In PET-MAD this placing takes 0.50 J/m² to part, against a median of 0.45 for all 16.", "The first layer has been pulled out of shape. For 2 of its 12 In, the nearest atom of the film's other layers is 4.28 to 4.43 Å away, against 3.21 Å as it was laid. Parting the film just behind that layer wasn't calculated.", "Relaxed from where they part, the two sides would give 0.73 J/m². The work to part is less, since a side lies lower when it's relaxed as it was first made.", "In every placing that PET-MAD tried, some atom left its layer, so this interface is not abrupt."]}, "run_times": ["search of a film's placings with PET-MAD (132 atoms): 107 s on 16 vCPUs (AMD EPYC).", "r²SCAN+rVV10 relaxation of a slab, 5 runs (48 to 132 atoms): 56 to 680 s each on 16 vCPUs (AMD EPYC).", "r²SCAN+rVV10 levels of a slab (132 atoms): 146 s on 16 vCPUs (AMD EPYC)."]}